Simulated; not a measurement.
{"formula": "Ta2Sb2S7", "space_group": "Imm2", "property": "band gap under pressure", "method": {"name": "r²SCAN+rVV10, from cells of slightly less and more volume with the shape and atoms relaxed, at 0 K", "program": "dft", "known_error": "In our tests of r²SCAN on nine mostly stiff crystals without moments, the gap's dE/d ln V was on average 1.0 eV from the measured one and its dE/dP 7 meV per GPa, though a soft crystal's error per GPa can be many times that."}, "notes": ["The slopes leave out spin–orbit coupling, which can change them."], "caution": "Some of these results are doubtful; see the notes after them.", "values": {"gap_slope_with_pressure_meV_per_GPa": -38.8, "gap_slope_with_log_volume_eV": 0.55, "least_direct_gap_slope_with_log_volume_eV": 0.39, "hydrostatic_bulk_modulus_GPa": 14.2}, "structure": {"cell": {"a": 3.467, "b": 13.276, "c": 12.176}, "sites": [["Ta", "2a", 0, 0, 0], ["Ta", "2b", 0, 0.5, 0.2583], ["Sb", "4d", 0, 0.2009, 0.5314], ["S", "2a", 0, 0, 0.6011], ["S", "4d", 0, 0.1147, 0.8477], ["S", "4d", 0, 0.3072, 0.1767], ["S", "4d", 0, 0.3909, 0.5844]], "relaxed_in": "r²SCAN+rVV10", "starting_structure": "a calculated one from the Alexandria database"}, "ground_state": {"method": "r²SCAN+rVV10", "program": "dft", "energy_above_hull_meV_per_atom": 108, "band_gap_eV": 0.37, "band_gap_with_spin_orbit_eV": 0.35, "magnetic_order": "none"}, "notes_on_the_results": {"notes": ["With 1% less and more volume (steps of 0.01 in ln V), and the shape and atoms relaxed, the pressure changes by +0.14 and −0.14 GPa, which is a bulk modulus of 14.2 GPa. Each 1% of volume changes a by −0.02%, b by 0.07% and c by 0.95%.", "The r²SCAN+rVV10 gap changes by −6 meV when squeezed and by +5 meV when stretched, so dE/d ln V is 0.55 eV and dE/dP is −38.8 meV per GPa.", "The least direct gap changes by −4 meV when squeezed and by +4 meV when stretched, so its dE/d ln V is 0.39 eV and its dE/dP is −27.3 meV per GPa.", "A slope of under 1 eV in the volume is within the method's error, so even its sign is unsure.", "The remaining notes are on the crystal's structure and ground state.", "In r²SCAN+rVV10, a gap as narrow as this crystal's is often half the real one, or less."]}, "run_times": {"this_property": ["r²SCAN+rVV10 relaxation in a fixed cell, 6 runs (11 atoms, 135 k-points): from 9 s (1 step) to 27 s (6 steps) on 16 vCPUs (AMD EPYC), summing to 2.0 min.", "r²SCAN+rVV10 single point with band energies, 3 runs (11 atoms, 81 k-points, bands at 51 k-points): 8 s each on 16 vCPUs (AMD EPYC), summing to 24 s.", "Together these used 38 vCPU-minutes."]}}